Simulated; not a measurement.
{"formula": "CeCo3B2", "space_group": "P6/mmm", "property": "relaxed structure and ground state", "method": {"name": "RPBE", "program": "dft", "in_general": "The crystal is relaxed with density functional theory in a plane-wave PAW code, using RPBE, a GGA functional, with spin. DFT starts from a learned potential's guess (PET-MAD or PET-OMat) where that lies near the starting structure, and from the starting structure too where the guess goes far. A few collinear magnetic orders are tried wherever a moment survives, and the relaxation keeps the starting symmetry unless such an order lowers it. All this is at 0 K, for perfectly ordered crystals, without zero-point energy, spin–orbit coupling, a Hubbard U or long-range dispersion forces."}, "notes": ["Ce's 4f electrons are in the valence. Functionals often place such levels poorly, and we haven't tested RPBE on them."], "structure": {"cell": {"a": 5.07, "c": 3.041}, "sites": [["Ce", "1a", 0, 0, 0], ["Co", "3g", 0.5, 0, 0.5], ["B", "2c", "1/3", "2/3", 0]], "relaxed_in": "RPBE", "starting_structure": "a measured one from the Crystallography Open Database", "before_relaxation": {"space_group": "P6/mmm", "cell": {"a": 5.061, "c": 3.038}, "sites": [["Ce", "1a", 0, 0, 0], ["Co", "3g", 0.5, 0, 0.5], ["B", "2c", "1/3", "2/3", 0]]}}, "values": {"volume_Å3_per_atom": 11.28, "density_g_per_cm3": 8.31, "formation_energy_eV_per_atom": -0.462, "band_gap_eV": 0.0, "magnetic_order": "none"}, "measured": ["Measured at an unlisted temperature: a = 5.061 Å and c = 3.038 Å (Monatshefte für Chemie 104, 1623, 1973; COD 1510931). The relaxed volume is 0.5% larger."], "notes_on_the_results": {"notes": ["Relaxed CeCo₃B₂: space group P6/mmm, 6 atoms in the primitive cell, 11.28 Å³ per atom, 8.31 g/cm³", "Neighbours: Ce has 6 B at 2.93 Å, 12 Co at 2.96 Å and 2 Ce at 3.04 Å. Co has 4 B at 2.11 Å, 4 Co at 2.53 Å and 4 Ce at 2.96 Å. B has 6 Co at 2.11 Å and 3 Ce at 2.93 Å [BCo₆Ce₃ tricapped trigonal prism].", "Formation energy: −0.462 eV per atom, from fcc Ce (space group Fm-3m), ferromagnetic hcp Co (space group P6_3/mmc) and α-rhombohedral B (space group R-3m).", "Magnetism: no moments. No lower state came from starting with parallel or opposed spins.", "Band gap (RPBE): none, so it is a metal. The density of states at the Fermi level, averaged over about 0.1 eV, is 0.49 per eV per atom."]}, "run_times": {"this_calculation": ["RPBE single point, 15 runs: from 2 s (6 atoms, 576 k-points, light settings) to 2.0 min (12 atoms, 294 k-points, spin-polarised, light settings) on 4 vCPUs, summing to 8.1 min.", "RPBE relaxation, 2 runs (6 atoms): 13 s (768 k-points, 7 steps) and 14 s (1,600 k-points, 5 steps) on 4 vCPUs (AMD EPYC).", "RPBE single point with band energies (6 atoms, 832 k-points, bands at 272 k-points): 9 s on 4 vCPUs (AMD EPYC).", "Together these used 35 vCPU-minutes."]}}